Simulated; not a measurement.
{"formula": "HfRhSi", "space_group": "Pnma", "property": "plasma frequency and Fermi velocity", "method": {"name": "r²SCAN", "program": "The DFT code and BoltzTraP2 26.3.1", "known_error": "In our tests on 28 metals, its plasma frequencies missed the measured ones by 13% in the median and were mostly too high, most of all in the magnets Fe and FeSn, at 1.7 and 2.6 times the measured."}, "notes": ["BoltzTraP2 interpolated the bands from 470 irreducible k-points. The sums over the Fermi surface are at 300 K, without spin–orbit coupling. The plasma frequency is Drude's, unscreened. All electrons are taken to have one mean free path λ, which isn't calculated. Correlations that make electrons heavier are left out."], "structure": {"cell": {"a": 6.491, "b": 3.899, "c": 7.407}, "sites": [["Hf", "4c", 0.0198, 0.25, 0.1854], ["Rh", "4c", 0.1489, 0.25, 0.5663], ["Si", "4c", 0.2738, 0.25, 0.8835]], "relaxed_in": "r²SCAN", "starting_structure": "a calculated one from the Materials Project"}, "values": {"plasma_frequency_eV": 2.96, "rms_fermi_velocity_1e5_m_per_s": 2.87, "resistivity_times_mean_free_path_1e-16_ohm_m2": 16.7, "lowest_plasma_frequency_eV": 2.59, "highest_plasma_frequency_eV": 3.24, "resistivity_times_mean_free_path_along_best_axis_1e-16_ohm_m2": 14.4, "resistivity_times_mean_free_path_along_worst_axis_1e-16_ohm_m2": 21.7}, "ground_state": {"method": "r²SCAN", "program": "dft", "energy_above_hull_meV_per_atom": 0, "magnetic_order": "none"}, "notes_on_the_results": {"notes": ["The plasma frequency is 3.24 eV along c, 3.01 along b and 2.59 along a, with a root mean square of 2.96.", "The resistivity times λ is 14.4 × 10⁻¹⁶ Ω m² along c, 15.7 along b and 21.7 along a, with a harmonic mean of 16.7."]}, "run_times": {"this_property": ["r²SCAN single point with band energies, 5 runs (12 atoms, 240 k-points): from 13 s (bands at 320 k-points) to 22 s (bands at 470 k-points) on 16 vCPUs (AMD EPYC), summing to 81 s.", "BoltzTraP2, band interpolation and Boltzmann transport, 3 runs (12 atoms, 6 bands): from 3 s (81 irreducible k-points) to 4 s (470 irreducible k-points) on 4 vCPUs (AMD EPYC), summing to 10 s.", "Together these used 22 vCPU-minutes."]}}